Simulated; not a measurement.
{"defect": "Si in place of Al", "place": "1.2 Å into the amorphous Al₂O₃ from interface 2, amorphous InGa₃Zn₂O₈ over amorphous Al₂O₃", "stack": "amorphous Al₂O₃ on amorphous InGa₃Zn₂O₈", "series": ["Si on the Al site of amorphous Al₂O₃ in a stack of amorphous Al₂O₃ on amorphous InGa₃Zn₂O₈, by its depth at interface 2, amorphous InGa₃Zn₂O₈ over amorphous Al₂O₃"], "model": "The clean cell has 270 atoms and is 11.0 × 11.0 Å in the plane. It repeats 14 Å of amorphous InGa₃Zn₂O₈ and 11 Å of amorphous Al₂O₃, with no vacuum. The periodic stack has 14 Å of amorphous InGa₃Zn₂O₈ and 11 Å of amorphous Al₂O₃, with two abrupt interfaces and no hydrogen. Both glasses were melted and quenched together, with walls to keep their cations from mixing, on the learned potential NEP89, and then annealed on the learned potential PET-MAD, while a restraint kept the layers from polarising along the normal. This one was chosen from 8 that r²SCAN relaxed, by their energies, gaps, built-in fields and odd coordinations. It was quenched as InGaZnO₄, and Ga then replaced half of the In, evenly in depth and on the sites with fewer neighbours. r²SCAN aged it by keeping whichever of 1022 local disturbances lowered it, and relaxed its atoms and its period at a fixed area. The glass rearranged on that replacement, with atoms moving by up to 2.2 Å, so a site may have other neighbours than in the InGaZnO₄ stack. It is one model of many possible local structures.", "method": "Plane-wave PAW DFT in our DFT code, with waves that fade out about a cutoff of 510 eV and end at 561, the one k-point (¼, ¼, ¼) and 0.01 eV of Gaussian smearing. The meta-GGA r²SCAN and the screened hybrid HSE06 each relaxed all the atoms, at a fixed lattice. The learned potential PET-MAD, which knows no charge, relaxed 48 starts near this site and proposed 14 forms. Rough neutral single points, and then the relaxed states' orbitals, suggested which charges could be stable with the Fermi level between about 0.0 and 4.5 eV on HSE06's scale below. No charge past ±4 was tried, nor past ±2 in a cell that differs from the clean one only by an O atom or an added H. r²SCAN relaxed the likeliest forms, and some that were built by rule, with the charge +1 or 0. In each charge that it held, it also relaxed any new form among the lowest two that another learned potential found from those forms and 32 or more distortions. That search had two rounds, whose starts and forms are counted together, repeats included. The second had more and other distortions, and handed up to twice as many forms to r²SCAN. HSE06 relaxed the lowest of them and further starts, with the charge +1 or 0. Each charge's lowest state was then solved again, in every functional, with a free spin and a search for lower electronic states. A charge counts only if it stays at the defect. Its periodic images are removed by this study's own solution of Komsa and Pasquarello's model, with a Gaussian charge and a fitted dipole between layers of calculated permittivity, lined up at the far atoms. As a check, HSE06 relaxed each state again in a cell of twice the area, without that search. A layer's band edges are calculated apart, in the same functional on a k-mesh, and lined up by the potential at its inner atoms. They are the bulk material's, and lack a thin layer's confinement, though a monolayer's are those of the lone sheet. A crystal's have r²SCAN's shift from spin–orbit coupling, which nothing else has, and a glass's lie in the tails of its bands. No energy has vibrations or temperature.", "known_errors": "Against 10 measured levels of dangling bonds at Si and SiC under SiO₂, HSE06 was 0.58 eV off on average (28% of the gap). That failed our check, as it did no better between like cases than predicting no change. On Si its +1/0 levels were on average 0.31 eV too low (28%), and its 0/−1 levels 0.13 eV too high (12%). On SiC those of a C adatom over a second-layer C, which may not be the measured centre, were 2.01 eV too high (62%). Against 46 measured levels of main-group defects in bulk crystals, placed in the middle of such stacks' channels, HSE06 gave a value for 43, and was 0.13 eV off on average (7% of the gap). That missed our marks, but beat predicting no change between like cases. Against 24 measured levels of transition metals placed likewise, HSE06 was 0.18 eV off on average (13% of the gap). That passed our check. Against 9 measured levels in insulators, which are less surely assigned, HSE06 gave a value for 7, and was 0.54 eV off on average (8% of the insulator's calculated gap), mostly too low. That missed our marks, but beat predicting no change between like cases. Against 36 measured valence offsets at insulators, HSE06 was 0.73 eV off on average (36% of their size), mostly too low. That missed our marks, but beat predicting no change between like cases. HSE06's isotropic hyperfine couplings were a median of 22% from 9 measured ones. That missed our marks, but beat predicting no change between like cases. A 4×4 k-mesh moved r²SCAN's formation energies of seven defects by up to 0.03 eV (about 1%) in a stack on Si that is 12 Å wide, and a Si vacancy's by 0.18 eV (about 5%) in one of 11 Å. The search for forms had one round unless the method says two, and it can miss a lower one, above all in a glass. After one round, a harder search put some charge over 0.1 eV lower in r²SCAN in 18 of 70 random defects, by 0.55 eV on average (19% of those formation energies) and up to 1.3. After two, a third round did so in 8 of 50 others, by 0.47 eV on average (23% of those formation energies) and up to 1.0. A state with fewer than two unpaired electrons had our DFT code's light search for lower electronic states, and its standard one lowered none of 180 such states. In 139 defects, VASP's r²SCAN levels on the same structures differed by 0.02 eV on average (0.8% of the first layer's HSE06 gap).", "notes": ["None of the other charges that were tried gave HSE06 a deep level in that range. This cell can't show a shallow level.", "The defect may have further levels in its own layer's wider gap, since a charge whose orbital lies in the bands of amorphous InGa₃Zn₂O₈ can't be kept on it here.", "In HSE06 the valence band of amorphous Al₂O₃ reaches into the gap of amorphous InGa₃Zn₂O₈, to 0.35 eV, so a level or a Fermi level under that lies in that band."], "conventions": "Edges, levels and orbitals count from each functional's own valence edge of amorphous InGa₃Zn₂O₈, where that layer comes nearest to the defect. A formation energy has the Fermi level there, and exchanges atoms with Si and fcc Al. A solid element has its r²SCAN structure, a dense k-mesh, and no spin unless it's Cr, Mn, Fe, Co or Ni. A hybrid's energy for a metal is a doubtful zero, as the program often warned there of an unstable state, and its search lowered Co and Ni by 0.1 to 0.3 eV an atom. Atoms keep their numbers in the clean stack. The near atoms' places count from the defect's centre, with z across the layers. Each is at its periodic image nearest that, so a bond may cross the cell's edge. An IAO charge is an atom's charge in our DFT code's intrinsic atomic orbitals.", "the_site_in_the_clean_stack_in_HSE06": {"atoms": [{"atom": "Al170", "bonds_angstrom": ["O 1.723", "O 1.750", "O 1.765", "O 1.780"], "bond_angles_degrees": [94.8, 100.0, 102.8, 113.4, 119.6, 127.5], "iao_charge": 1.29}]}, "band_edges_eV": {"HSE06": {"amorphous InGa₃Zn₂O₈": {"valence": 0.0, "conduction": 2.86}, "amorphous Al₂O₃": {"valence": 0.35, "conduction": 5.79}}, "HISS": {"amorphous InGa₃Zn₂O₈": {"valence": 0.0, "conduction": 3.81}, "amorphous Al₂O₃": {"valence": 0.31, "conduction": 6.82}}, "TASK": {"amorphous InGa₃Zn₂O₈": {"valence": 0.0, "conduction": 2.71}, "amorphous Al₂O₃": {"valence": 0.25, "conduction": 6.37}}, "r²SCAN": {"amorphous InGa₃Zn₂O₈": {"valence": 0.0, "conduction": 1.71}, "amorphous Al₂O₃": {"valence": 0.32, "conduction": 4.69}}}, "lowest held charges as the Fermi level rises through the gap of amorphous InGa₃Zn₂O₈": {"HSE06": ["+1"], "HISS": ["+1"], "TASK": ["+1"], "r²SCAN": ["+1"]}, "charge_states": [{"charge": "+1", "formation_energy_eV": {"HSE06": -2.74, "HISS": -3.28, "r²SCAN": -1.76}, "in_HSE06": {"net_spin_moment_mu_B": 0, "atoms": [{"atom": "Si271", "bonds_angstrom": {"O269": 1.594, "O252": 1.624, "O69": 1.633, "O97": 1.656}, "bond_angles_degrees": [99.4, 99.7, 106.9, 115.5, 117.3, 118.8], "iao_charge": 1.74}, {"atom": "O82", "bonds_angstrom": {"Al172": 1.884, "Al153": 1.907, "Al171": 2.122, "Al176": 2.16}, "bond_angles_degrees": [87.3, 90.4, 92.6, 96.3, 96.4, 173.2], "iao_charge": -0.87, "iao_charge_in_the_clean_stack": -0.87}, {"atom": "Al149", "bonds_angstrom": {"O105": 1.737, "O204": 1.759, "O134": 1.759, "O130": 1.791}, "bond_angles_degrees": [92.8, 92.8, 114.4, 116.4, 116.4, 118.8], "iao_charge": 1.3, "iao_charge_in_the_clean_stack": 1.29}, {"atom": "Al162", "bonds_angstrom": {"O222": 1.768, "O207": 1.8, "O123": 1.817, "O212": 1.854}, "bond_angles_degrees": [84.0, 84.2, 112.1, 116.9, 124.1, 137.3], "iao_charge": 1.35, "iao_charge_in_the_clean_stack": 1.33}, {"atom": "O269", "bonds_angstrom": {"Si271": 1.594, "Al144": 1.763}, "bond_angles_degrees": [150.0], "iao_charge": -0.89, "iao_charge_in_the_clean_stack": -0.91}], "new_bonds_angstrom": {"O69–Si271": 1.63, "O82–Al176": 2.16, "O97–Si271": 1.66, "O252–Si271": 1.62, "O269–Si271": 1.59}, "broken_bonds_angstrom": {"O82–Al149": 2.57, "Al162–O269": 2.65}, "largest_move_of_a_host_atom_angstrom": {"within 5 Å": 0.37, "beyond": 0.24}, "included_correction_for_periodic_images_eV": 0.07, "near_atoms_angstrom": {"Si271": [0.0, 0.0, 0.0], "O269": [0.32, -0.13, -1.56], "O252": [0.35, -1.28, 0.94], "O69": [0.83, 1.16, 0.8], "O97": [-1.65, 0.11, -0.07], "Al165": [-2.03, 0.45, -1.95], "O222": [-1.21, 2.27, -1.44], "In27": [2.51, 0.09, 1.69], "Ga9": [-2.71, 0.11, 1.53], "Zn51": [-0.14, -0.98, 2.99], "Al144": [1.31, -0.79, -2.86], "Al155": [0.34, -3.13, 1.11], "In26": [-0.11, 2.36, 2.47], "Al162": [-0.01, 2.22, -2.74], "O235": [2.7, -1.36, -1.85], "O99": [-1.05, -3.39, -0.24], "O93": [-2.11, 1.66, 2.44], "O212": [-1.1, 0.89, -3.43], "O123": [1.73, 2.41, -2.25], "O207": [0.22, 3.84, -3.5], "Al176": [1.21, 0.53, -5.85], "Al171": [-1.14, -0.22, -7.71], "O82": [0.84, 0.48, -7.98], "Al172": [1.44, -1.28, -8.26], "Al153": [2.54, 1.32, -8.21], "O134": [-1.48, 0.23, -9.5], "O204": [1.26, -0.93, -10.03], "Al149": [0.03, 0.26, -10.41], "O105": [0.59, 1.85, -10.82], "O130": [-0.06, -0.26, -12.12]}}, "change of HSE06's formation energy in a cell of twice the area, eV": 0.0, "higher_forms_without_the_electronic_search": {"r²SCAN": [{"eV_higher": 0.85, "net_spin_moment_mu_B": 0, "new_bonds_angstrom": {"O69–Si271": 1.6, "O97–Si271": 1.69, "Al162–O239": 2.04, "O222–Si271": 1.7, "O269–Si271": 1.6}, "broken_bonds_angstrom": {"Al162–O269": 2.43, "Al165–O222": 2.87}}]}}], "to_add_to_HSE06's_formation_energies_eV": {"with Al from amorphous Al₂O₃ that is in equilibrium with the element O": -7.49}, "charges_tried_and_not_held": {"HSE06": {"0": "an electron lay in the stack's own empty states, wholly or in part"}, "r²SCAN": {"0": "an electron lay in the stack's own empty states, wholly or in part"}}, "agreement_of_the_functionals": {"formation_energies_of_one_sign": "1 of 1"}, "run_times": ["r²SCAN relaxation in our DFT code (270 atoms): 85 s on 16 vCPUs (AMD EPYC).", "search of the defect's forms with the learned potential PET-MAD, 2 runs (270 atoms): 275 to 348 s each on 16 vCPUs (AMD EPYC).", "r²SCAN single point with a search for lower states in our DFT code (270 atoms): 137 s on 16 vCPUs (AMD EPYC).", "r²SCAN rough single points on the proposed forms in our DFT code, 2 runs (270 atoms): 100 to 183 s each on 16 vCPUs (Intel Xeon 6975P-C).", "r²SCAN relaxation in our DFT code, 7 runs (270 atoms): 13 to 21 s each on one H100.", "relaxations with a learned potential, and not DFT, 2 runs (270 atoms): 12 to 14 s each on one shared H100.", "r²SCAN single point with a search for lower states in our DFT code (270 atoms): 13 s on one H100.", "HSE06 relaxation in our DFT code, 2 runs (270 to 540 atoms): 25 to 29 s each on one H200.", "HSE06 single point with a search for lower states in our DFT code (270 atoms): 588 s on 32 vCPUs (AMD EPYC).", "HSE06 relaxation in our DFT code, 3 runs (270 to 540 atoms): 19 to 47 s each on one H100.", "HSE06 single point with a search for lower states in our DFT code (270 atoms): 39 s on one H100.", "HISS single point with a search for lower states in our DFT code (270 atoms): 56 s on one H100.", "HISS single point with a search for lower states in our DFT code (270 atoms): 559 s on 32 vCPUs (AMD EPYC).", "TASK single point with a search for lower states in our DFT code (270 atoms): 15 s on one H100.", "TASK single point with a search for lower states in our DFT code (270 atoms): 145 s on 16 vCPUs (AMD EPYC)."]}